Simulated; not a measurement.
{"formula": "HfN0.5C0.5", "space_group": "Fm-3m", "property": "random alloy", "of": {"alloy": "HfN1-xCx", "x": 0.5}, "method": {"name": "r²SCAN on a special quasirandom cell of 60 atoms, at 0 K and without the entropy of mixing", "program": "The DFT code, and icet 4.0 for the arrangement", "known_error": "We have no test on such alloys, and in our tests on six alloys of two metals, the mixing energy missed the measured or fitted one by 17 meV per atom on average, and by 48 in Cu–Au."}, "notes": ["Neither end member was found to have moments, and the cell was calculated without spin.", "The distances are means over each shared site's 6 nearest atoms.", "The formation energy is relative to hcp Hf, graphite and N₂ molecules."], "caution": "Some of these results are doubtful; see the notes after them.", "structure": {"cell": {"a": 4.586}, "sites": [["Hf", "4a", 0, 0, 0], [{"N": 0.5, "C": 0.5}, "4b", 0.5, 0.5, 0.5]], "relaxed_in": "r²SCAN", "starting_structure": "one between the relaxed HfN and HfC, both begun in the structure of HfN, which is a measured one from the Crystallography Open Database"}, "values": {"mixing_energy_meV_per_atom": -74.0, "interaction_parameter_eV_per_shared_site": -0.592, "formation_energy_eV_per_atom": -1.556, "density_g_per_cm3": 13.18, "volume_Å3_per_atom": 12.06, "volume_above_vegards_law_percent": 0.2, "mean_nearest_neighbour_distances_Å": {"Hf–N": 2.31, "Hf–C": 2.28}}, "ground_state": {"method": "r²SCAN", "program": "dft", "energy_above_hull_meV_per_atom": 12}, "notes_on_the_results": {"notes": ["Among measured and predicted phases the hull is of Hf2CN (I4_1/amd), and lies 86 meV per atom below the end members in this structure, from which the mixing energy is taken.", "The mixing energy takes the end members on the cell's own k-points, and would be −73.7 meV per atom with them on their usual meshes. In our tests on small cells of metals, the k-points left errors of up to 4 meV per atom in the mixing energy.", "The structure is the supercell's average, in HfN's symmetry, and the atoms lie up to 0.05 Å from its sites. A learned potential took the relaxation's first steps, and DFT finished it.", "The crystal lies 12 meV per atom above another structure of this formula, one from our own calculations in space group I4_1/amd. That structure has a formation energy of −1.568 eV per atom and 12.0 Å³ per atom, and is listed with 8 atoms in its primitive cell. On its own mesh of k-points, that structure's gap is zero in r²SCAN."]}, "run_times": {"this_property": ["r²SCAN single point, 10 runs (2 atoms): from 1 s (13×13×13 k-mesh, light settings) to 22 s (4,500 k-points) on 4 vCPUs, summing to 63 s.", "r²SCAN single point (60 atoms, 150 k-points): 18 min on 16 vCPUs (Intel Xeon).", "r²SCAN relaxation, 4 runs (2 atoms): from 7 s (15×15×15 k-mesh, 4 steps) to 23 s (21×21×21 k-mesh, 2 steps) on 4 vCPUs, summing to 50 s.", "r²SCAN relaxation (60 atoms, 4×4×4 k-mesh, 4 steps): 17 min on 16 vCPUs (AMD EPYC).", "r²SCAN single point with band energies, 2 runs (2 atoms, 12×12×12 k-mesh): 4 s (bands at 256 k-points) and 5 s (bands at 298 k-points) on 4 vCPUs.", "r²SCAN single point with density of states (2 atoms, 18×18×18 k-mesh): 4 s on 4 vCPUs (Intel Xeon).", "r²SCAN+SOC single point with density of states (2 atoms, 18×18×18 k-mesh): 47 s on 4 vCPUs (Intel Xeon).", "The learned potential PET-MAD, first guess at the structure, which DFT may not use (2 atoms): 11 s on 4 vCPUs (Intel Xeon).", "The learned potential PET-MAD, relaxations of the shaken end members, with the choice of their supercell (60 atoms): 32 s on 4 vCPUs (Intel Xeon).", "icet and the learned potential PET-MAD, search for a special quasirandom structure, and its relaxation to start DFT from (60 atoms): 22 s on 4 vCPUs (Intel Xeon).", "Together these used 9.4 vCPU-hours.", "Of these, the runs added for a random alloy's supercell used 9.3 vCPU-hours.", "Its runs, timed or not, include those on its pure end members."]}}